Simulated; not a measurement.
{"material": "amorphous SiO₂/largely crystalline HfO₂ with an oxide layer of 75% P and 25% Al", "family": "dipole layers between amorphous silica and largely crystalline hafnia", "design": {"dopant": "P", "codopant": "Al", "share": 25}, "added_cations_1e14_per_cm2": {"Al": 1.81, "P": 5.44}, "method": "Learned potentials made this structure. NEP89 quenched the two films, and PET-MAD relaxed them, and then, with every mass set to 25 u, melted the middle of the stack at 5000 K, held it at 3200 K for 4.5 ps, cooled it to 1400 K in 9 ps and then to 100 K, and relaxed it. r²SCAN at 500 eV (PAW, Γ point, dipole correction) then relaxed it for up to 12 steps, towards 0.12 eV/Å. Atoms tagged 0 stayed where the potentials put them, and those tagged 2 moved as one body. The undoped stacks' and crystalline oxides' values were calculated beforehand in the DFT code, with the same PAW files. A threshold shift is the vacuum step of a blank, which is the same stack with a layer of HfO₂, less this stack's. In trials with P alone, no chain of bonds joined the silica to the hafnia in 3 of 16 cells. The shift of such a cell is that of two separate faces with the oxide between them, and not of a bonded gate stack.", "check_against_measurements": "This method missed its check: for six elements, differences between mean shifts were 0.32 V off, where 0.25 was allowed and predicting no change gives 0.44. That supports a large change's direction, and not its size. The other quantities are unchecked. Measured with Al alone, in other stacks: +40 mV for each 10¹⁴/cm² (Suarez-Segovia et al., IEEE Electron Device Letters), and +0.12 V for 0.56 nm of its oxide (Zheng et al., IEEE Transactions on Electron Devices, 2022). No measured shift was compared for P.", "limits": "There is no silicon channel, gate metal or fixed charge, and the layer was put at the interface by hand. The potentials have no explicit long-range electrostatics. PET-MAD's energies favour large dipoles more than r²SCAN's do, so it probably exaggerates differences between layers. The slab's free faces can set its gap. The melt's height is fixed by an assumed volume for each oxide, which the added thickness mostly repeats.", "note": "This is one small glass. Its step scatters from glass to glass by 0.6 to 1.2 V, depending on the layer, so only the mean of many is a prediction. A state's shares are as the DFT code divides it among the atoms, and another division would give other shares.", "zero_of_the_shifts": "The blank only adds HfO₂ to HfO₂, which should shift nothing, yet its vacuum step lies 0.26 ± 0.05 V from that of the stack with no layer, for an unknown cause. So the zero of these shifts is unsure by about that much, and those from the blank were mostly more negative than the measured ones.", "threshold_shift_of_all_cells_V": {"mean": -0.291, "standard_error": 0.093, "cells": 126, "mean_from_the_stack_with_no_layer": -0.027}, "r2SCAN": {"vacuum_step_hafnia_less_silica_eV": -1.866, "slab_gap_eV": 3.349, "highest_filled_state_shares": {"O": 0.95, "Si": 0.03, "Hf": 0.01, "P": 0.0, "Al": 0.01}, "lowest_empty_state_shares": {"O": 0.36, "Si": 0.0, "Hf": 0.62, "P": 0.02, "Al": 0.0}, "threshold_shift_V": 0.322, "largest_force_left_eV_per_angstrom": 0.11, "dopants": {"Al": {"effective_coordination_number": 3.97, "oxygen_bond_angstrom": 1.74, "share_of_its_oxygens_on_Si": 0.62, "share_of_its_oxygens_on_Hf": 0.12}, "P": {"effective_coordination_number": 3.92, "oxygen_bond_angstrom": 1.535, "share_of_its_oxygens_on_Si": 0.13, "share_of_its_oxygens_on_Hf": 0.7}}, "Si_O_Si_bridges": 42, "oxygens_on_one_Si": 12, "O_O_bonds": 0}, "structure_from_the_learned_potentials": {"cell_angstrom": [10.5, 10.5, 30.0], "elements": "O Si Si Si O O O Si O O O O O O O Si O O Si Si O O Si O O Si O O Si O Si O Si O Si O O O Si O O O O O Si Si O O O Si O O O O Si O O Si O O O O O Si O Si O Si Si Si O O O O O Hf O Hf O O Hf Hf Hf Hf Hf O O O Hf O O O O Hf O Hf O O O O O O O O O O O O O Hf O Hf Hf O Hf Hf O O O O Hf Hf O O O Hf O O Hf O Hf Hf Hf O O O Hf O O O O Hf O O O P O O O O O O O O P O Al P P O O O O O Al O O P P O", "tags": "11101010011010101100010010001110100001111110111101101010100001010011101011112111111121212122222122121222122212212221111121112221112222112212212111111111111111111111111111", "positions_angstrom": [[1.048, 7.161, 13.312], [7.147, 9.688, 10.402], [2.536, 6.582, 13.388], [6.634, 8.382, 7.498], [7.899, 2.98, 12.191], [3.826, 2.789, 8.813], [7.786, 8.417, 11.172], [9.465, 2.589, 8.266], [0.504, 2.255, 7.802], [3.943, 9.377, 15.175], [0.093, 8.101, 11.034], [0.215, 10.23, 7.76], [5.701, 10.052, 11.044], [9.564, 5.928, 6.079], [8.102, 0.416, 10.659], [0.152, 10.073, 6.124], [4.114, 10.126, 12.963], [5.578, 3.939, 11.373], [8.408, 1.641, 5.83], [4.251, 2.934, 7.274], [5.741, 6.997, 7.5], [3.638, 4.873, 16.994], [5.97, 5.375, 7.421], [7.142, 5.053, 6.358], [6.251, 6.408, 10.76], [5.689, 0.572, 6.092], [8.088, 7.968, 6.955], [10.138, 7.206, 8.389], [0.669, 2.061, 13.553], [2.742, 5.484, 12.266], [5.529, 5.08, 10.216], [8.391, 1.663, 7.464], [2.896, 2.243, 10.055], [6.766, 9.087, 8.941], [2.854, 0.858, 6.137], [1.548, 0.157, 5.465], [4.211, 0.313, 5.422], [1.65, 1.185, 9.888], [10.381, 6.853, 9.968], [7.722, 6.51, 12.859], [3.952, 5.442, 9.945], [10.242, 1.664, 12.36], [2.217, 3.567, 10.667], [4.683, 4.481, 6.974], [0.18, 8.401, 12.645], [4.712, 8.834, 13.832], [3.904, 1.456, 10.997], [9.428, 2.538, 9.827], [3.076, 2.492, 6.212], [7.799, 7.795, 13.853], [1.246, 5.952, 10.088], [6.43, 4.784, 8.857], [8.991, 6.152, 10.497], [9.149, 4.119, 7.87], [7.718, 6.817, 11.261], [2.651, 0.53, 7.747], [3.838, 7.548, 13.361], [9.586, 7.378, 6.856], [9.504, 0.503, 5.431], [8.792, 3.213, 5.431], [6.974, 1.133, 5.241], [5.717, 1.672, 12.795], [6.045, 9.573, 6.586], [4.887, 0.62, 11.896], [5.433, 1.809, 7.128], [8.686, 4.574, 6.376], [0.586, 1.108, 14.886], [6.383, 3.132, 12.534], [2.522, 5.141, 10.69], [1.196, 0.878, 8.381], [7.91, 7.275, 15.359], [10.424, 8.464, 5.959], [8.551, 2.392, 21.086], [6.945, 2.527, 16.002], [10.247, 7.13, 19.314], [7.891, 3.784, 17.403], [10.248, 1.242, 22.944], [3.128, 3.692, 20.526], [4.788, 7.776, 21.087], [9.321, 3.424, 16.039], [9.077, 1.032, 18.768], [10.295, 3.564, 20.601], [3.429, 9.357, 17.137], [8.326, 6.504, 19.483], [6.748, 5.021, 24.332], [1.273, 4.954, 20.141], [5.0, 8.973, 24.697], [5.023, 2.97, 20.961], [5.0, 7.605, 23.227], [3.696, 5.523, 19.564], [3.244, 3.771, 22.747], [6.748, 6.489, 22.938], [10.252, 3.77, 22.75], [10.248, 5.02, 24.335], [3.246, 1.242, 22.941], [10.268, 8.752, 20.707], [4.995, 3.724, 24.697], [1.501, 8.97, 24.698], [1.515, 9.246, 15.948], [10.247, 6.49, 22.942], [7.33, 2.42, 18.791], [1.5, 3.723, 24.709], [1.497, 0.912, 24.759], [8.498, 0.916, 24.758], [10.322, 0.109, 17.402], [8.494, 6.168, 24.756], [6.755, 3.768, 22.749], [4.999, 0.914, 24.751], [6.551, 5.036, 19.127], [4.999, 2.355, 23.226], [6.756, 9.018, 22.744], [2.922, 2.703, 16.888], [1.498, 7.604, 23.224], [1.497, 6.166, 24.756], [8.499, 7.607, 23.224], [1.791, 6.705, 19.393], [9.865, 2.878, 18.726], [3.182, 2.829, 18.765], [9.954, 0.085, 20.158], [1.547, 7.818, 21.02], [10.248, 10.267, 24.33], [5.042, 6.026, 18.198], [1.499, 2.575, 21.084], [6.698, 7.586, 18.355], [3.25, 6.49, 22.942], [6.75, 10.27, 24.328], [10.25, 9.019, 22.743], [5.892, 9.473, 19.734], [6.923, 3.494, 20.576], [8.637, 4.897, 20.548], [1.497, 2.357, 23.233], [8.5, 2.359, 23.231], [3.247, 10.266, 24.328], [8.503, 3.724, 24.708], [3.997, 7.932, 18.806], [2.287, 1.818, 13.332], [3.247, 5.019, 24.333], [6.752, 1.241, 22.939], [8.674, 5.694, 17.596], [5.0, 6.167, 24.759], [8.502, 8.973, 24.7], [2.209, 0.064, 14.298], [3.247, 9.018, 22.742], [2.983, 0.742, 16.76], [9.237, 8.534, 13.441], [4.424, 8.842, 20.102], [5.506, 9.56, 17.28], [6.317, 8.626, 13.805], [1.757, 6.456, 17.258], [9.95, 8.2, 16.878], [0.35, 3.641, 14.033], [4.04, 7.152, 16.514], [4.491, 2.913, 15.607], [2.593, 5.828, 14.892], [5.889, 3.489, 15.476], [7.819, 9.891, 18.264], [8.902, 1.848, 11.288], [0.066, 4.098, 15.473], [6.51, 9.163, 18.335], [6.157, 4.71, 16.477], [8.493, 7.858, 20.986], [3.483, 9.972, 20.029], [6.125, 3.933, 14.017], [10.347, 5.603, 15.436], [9.257, 6.715, 16.251], [1.27, 3.705, 16.349], [1.171, 9.627, 12.959], [2.922, 6.086, 16.359], [0.494, 9.265, 17.122], [1.491, 8.923, 18.292]]}, "structure_after_r2SCAN": {"cell_angstrom": [10.5, 10.5, 30.0], "elements": "O Si Si Si O O O Si O O O O O O O Si O O Si Si O O Si O O Si O O Si O Si O Si O Si O O O Si O O O O O Si Si O O O Si O O O O Si O O Si O O O O O Si O Si O Si Si Si O O O O O Hf O Hf O O Hf Hf Hf Hf Hf O O O Hf O O O O Hf O Hf O O O O O O O O O O O O O Hf O Hf Hf O Hf Hf O O O O Hf Hf O O O Hf O O Hf O Hf Hf Hf O O O Hf O O O O Hf O O O P O O O O O O O O P O Al P P O O O O O Al O O P P O", "tags": "11101010011010101100010010001110100001111110111101101010100001010011101011112111111121212122222122121222122212212221111121112221112222112212212111111111111111111111111111", "positions_angstrom": [[1.14, 7.088, 13.374], [7.196, 9.631, 10.404], [2.634, 6.516, 13.389], [6.634, 8.382, 7.498], [7.952, 2.921, 12.188], [3.826, 2.789, 8.813], [7.874, 8.355, 11.136], [9.465, 2.589, 8.266], [0.504, 2.255, 7.802], [4.064, 9.245, 15.188], [0.174, 7.988, 11.059], [0.215, 10.23, 7.76], [5.762, 9.942, 11.101], [9.564, 5.928, 6.079], [8.131, 0.37, 10.668], [0.152, 10.073, 6.124], [4.203, 10.075, 13.004], [5.616, 3.9, 11.368], [8.408, 1.641, 5.83], [4.251, 2.934, 7.274], [5.741, 6.997, 7.5], [3.805, 4.739, 16.975], [5.97, 5.375, 7.421], [7.142, 5.053, 6.358], [6.296, 6.364, 10.8], [5.689, 0.572, 6.092], [8.088, 7.968, 6.955], [10.138, 7.206, 8.389], [0.743, 1.932, 13.537], [2.79, 5.435, 12.252], [5.558, 5.059, 10.225], [8.391, 1.663, 7.464], [2.933, 2.188, 10.053], [6.766, 9.087, 8.941], [2.854, 0.858, 6.137], [1.548, 0.157, 5.465], [4.211, 0.313, 5.422], [1.658, 1.164, 9.891], [10.422, 6.785, 9.944], [7.824, 6.448, 12.844], [3.985, 5.416, 9.951], [10.282, 1.556, 12.366], [2.287, 3.505, 10.72], [4.683, 4.481, 6.974], [0.276, 8.309, 12.659], [4.82, 8.755, 13.823], [3.949, 1.339, 10.947], [9.437, 2.512, 9.828], [3.076, 2.492, 6.212], [7.909, 7.712, 13.856], [1.282, 5.87, 10.048], [6.43, 4.784, 8.857], [9.039, 6.073, 10.477], [9.149, 4.119, 7.87], [7.785, 6.758, 11.248], [2.651, 0.53, 7.747], [3.933, 7.484, 13.335], [9.586, 7.378, 6.856], [9.504, 0.503, 5.431], [8.792, 3.213, 5.431], [6.974, 1.133, 5.241], [5.749, 1.63, 12.757], [6.045, 9.573, 6.586], [4.936, 0.549, 11.883], [5.433, 1.809, 7.128], [8.686, 4.574, 6.376], [0.67, 0.986, 14.88], [6.433, 3.079, 12.503], [2.558, 5.085, 10.679], [1.196, 0.878, 8.381], [8.044, 7.158, 15.348], [10.424, 8.464, 5.959], [8.745, 2.2, 21.079], [7.135, 2.416, 15.934], [10.418, 6.942, 19.307], [8.055, 3.631, 17.382], [10.457, 1.035, 22.943], [3.325, 3.499, 20.523], [4.981, 7.571, 21.084], [9.51, 3.283, 16.071], [9.252, 0.854, 18.805], [10.499, 3.373, 20.6], [3.568, 9.212, 17.142], [8.495, 6.332, 19.494], [6.957, 4.814, 24.332], [1.453, 4.757, 20.14], [5.208, 8.766, 24.696], [5.218, 2.782, 20.959], [5.208, 7.398, 23.226], [3.87, 5.338, 19.574], [3.453, 3.564, 22.746], [6.957, 6.282, 22.937], [10.46, 3.564, 22.749], [10.456, 4.813, 24.334], [3.455, 1.035, 22.94], [10.466, 8.555, 20.708], [5.204, 3.517, 24.696], [1.71, 8.763, 24.698], [1.648, 9.096, 15.959], [10.456, 6.283, 22.941], [7.521, 2.277, 18.777], [1.709, 3.516, 24.708], [1.706, 0.706, 24.758], [8.707, 0.709, 24.757], [10.46, -0.059, 17.421], [8.703, 5.961, 24.755], [6.964, 3.562, 22.748], [5.208, 0.707, 24.75], [6.7, 4.878, 19.157], [5.207, 2.148, 23.225], [6.964, 8.811, 22.742], [3.077, 2.562, 16.877], [1.706, 7.398, 23.223], [1.706, 5.96, 24.755], [8.708, 7.4, 23.224], [1.965, 6.511, 19.388], [10.087, 2.666, 18.746], [3.38, 2.67, 18.743], [10.127, -0.118, 20.175], [1.73, 7.595, 21.024], [10.457, 10.06, 24.329], [5.202, 5.87, 18.218], [1.704, 2.383, 21.082], [6.842, 7.451, 18.394], [3.459, 6.284, 22.941], [6.959, 10.063, 24.328], [10.459, 8.812, 22.742], [5.997, 9.338, 19.76], [7.117, 3.314, 20.566], [8.832, 4.71, 20.522], [1.706, 2.151, 23.232], [8.709, 2.152, 23.23], [3.456, 10.059, 24.327], [8.712, 3.518, 24.707], [4.119, 7.778, 18.837], [2.362, 1.707, 13.325], [3.456, 4.812, 24.332], [6.96, 1.034, 22.938], [8.8, 5.549, 17.581], [5.209, 5.96, 24.758], [8.71, 8.766, 24.699], [2.31, -0.039, 14.317], [3.456, 8.811, 22.741], [3.11, 0.602, 16.716], [9.337, 8.465, 13.45], [4.555, 8.66, 20.146], [5.636, 9.422, 17.314], [6.423, 8.54, 13.814], [1.938, 6.32, 17.249], [10.093, 8.04, 16.892], [0.458, 3.523, 14.019], [4.214, 7.027, 16.519], [4.669, 2.729, 15.638], [2.766, 5.733, 14.878], [6.04, 3.361, 15.461], [7.944, 9.754, 18.318], [8.951, 1.788, 11.282], [0.225, 3.975, 15.464], [6.638, 9.022, 18.375], [6.307, 4.566, 16.478], [8.698, 7.658, 21.006], [3.604, 9.783, 20.14], [6.2, 3.853, 14.012], [10.486, 5.476, 15.439], [9.381, 6.58, 16.242], [1.452, 3.593, 16.311], [1.279, 9.531, 12.966], [3.102, 5.962, 16.346], [0.636, 9.102, 17.132], [1.63, 8.773, 18.307]]}, "run_times": ["melt and quench of 2 cells with the learned potential PET-MAD, 64 runs (170 atoms): 2,314 to 6,516 s each on 4 vCPUs (AMD EPYC, Intel Xeon).", "r²SCAN relaxation, 128 runs (170 atoms): 113 to 1,440 s each on 16 vCPUs (AMD EPYC, Intel Xeon).", "HSE06 single point, 3 runs (170 atoms): 576 to 967 s each on 16 vCPUs (AMD EPYC, Intel Xeon)."]}